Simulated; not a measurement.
{"property": "formation energy and charge levels of a defect in a 2D semiconductor or insulator", "host": "monolayer phosphorene (black phosphorus)", "formula": "P", "defect": "Te on a site of P", "symbol": "Te_P", "series": ["Atoms on a site of P, in monolayer phosphorene, with what is put in changing", "Monolayers with Te on the site of an atom, with the host changing"], "method": "Plane-wave PAW DFT in our DFT code, on a free-standing monolayer that repeats only in its plane, with no symmetry and no vibrations. r²SCAN+rVV10 made 91 rough relaxations in a cell of 48 sites at one k-point, from different sites, remade bonds, random moves and net spins, and from the lowest neutral shapes among 120 relaxations in the learned potential PET-MAD and in another. r²SCAN+rVV10 relaxed the lowest few at each charge in the main cell of 144 sites at Γ, and HSE06, which has no dispersion here, relaxed the lowest few of those, and each charge's shape at the next. r²SCAN+rVV10 also tried HSE06's lowest. rev-vdW-DF2 relaxed only r²SCAN+rVV10's lowest, or failing that HSE06's. Each of these three functionals has its own lattice, which is held. Forces were brought under 0.025 eV/Å. The charges from −2 to +2 were tried. The screened hybrid is a single point on HSE06's structure. It is r²SCAN with a share of exact exchange that follows the sheet's calculated screening, from 7% at short range to 100% at long range. Spin–orbit coupling is only in the values that name it, which are single points with any moment along the normal. Each listed charge's lowest state in the main cell was tested by our DFT code's search for lower electronic states. A charged cell is corrected to a lone defect by our own form of the dielectric-slab correction (after Komsa and others, Phys. Rev. X 4, 031044), with r²SCAN+rVV10's static polarisabilities and the far atoms' potentials.", "lab_check_and_known_error": "This kind missed its lab check for levels, sites and ionisation energies, and passed it for the type of doping. The levels were measured by tunnelling in Mo and W dichalcogenides on substrates, while these sheets are free, and are themselves uncertain by 0.1 to 0.35 eV. With spin–orbit shifts added, HSE06's one-electron levels missed 21 measured depths by 0.30 eV on average (14% of the gap, against a mark of 10%), mostly by being shallower, and ordered 87% of clearly different pairs rightly. Its charge transition levels missed 12 by 0.29 eV (15%), the screened hybrid's by 0.27 (14%), and both ordered only 55% rightly. HSE06 had the measured type of doping in 24 of 26 cases, and the site, shape or spin in 10 of 14, some of them measured on thicker crystals, and two hosts' ionisation energies missed by 3% on average. Before doubtful measurements were set aside those were 25 of 29, 10 of 15 and, for three hosts, 6%. No formation energy was checked against a measurement. In r²SCAN+rVV10, and mostly in Mo and W dichalcogenides, a cell about twice as large moved formation energies and levels by 0.02 eV on average (under 1% of the mean energy or gap), though a shallow carrier's can move by 0.2. In that functional VASP repeated 49 formation energies to 0.02 eV on average (0.7% of their mean size), and 99 levels to under 0.01 eV (0.3% of the gap). In 59 cases from across this kind, a search with three times the starts found an HSE06 state that was over 0.1 eV lower (4% of a typical gap) at 10 of 195 charges, by up to 0.85 eV, though at none in a Mo or W dichalcogenide.", "definitions": "A defect counts as named while its guests stay near their sites and no other atom leaves its own by most of a bond. Other defects of the same atoms, such as swaps, weren't searched in full. Charge transition levels are thermodynamic, between the lowest shapes and spins found at each charge, and include the weakly screened energy of charging a sheet in vacuum. Of the band gaps, only the screened hybrid's and G₀W₀'s have that energy too, so a level just beyond another method's edge (a negative depth) can be inside a free sheet's gap. The screened hybrid's depths can be a few tenths of an eV too large, as its gap is mostly wider than G₀W₀'s and lacks spin–orbit coupling. A substrate or a dielectric would narrow the gap, and make donors and acceptors shallower. A carrier spreads over the cell if its mean weight on the outer half of the atoms is over 60% of that on all. A charge that is only such a carrier isn't counted, and a method that doesn't hold a charge has no value for its levels. A defect that is positive at mid-gap acts as a donor, and one that is negative as an acceptor, while a neutral one may still be a deep trap. There two charges are given where a level lies within 0.1 eV, and a neutral defect's spread carrier counts as given up. The screening length is 2π times the in-plane polarisability. One-electron levels are Kohn–Sham eigenvalues above that method's valence band, aligned by the far atoms with no charge correction. They're among the ten bands on either side of the last filled one, less those that spread over the cell. Without spin or spin–orbit coupling each holds two electrons. HSE06's solid reservoirs have r²SCAN+rVV10's cells, which are scaled to its own minimum unless they hold layers, chains or molecules. In a limit that is rich in one of the host's elements, the monolayer sets the other's, and no further compound is considered. A method in which the monolayer is unstable against its elements has no such limits. Heights count from the bent sheet, and nearest atoms are in Å from the defect's middle, with z along the normal. Moments are Hirshfeld's. A small v is a vacancy.", "notes": ["At the charge +2, r²SCAN+rVV10 didn't hold a further hole at the defect.", "At the charge -2, r²SCAN+rVV10 didn't hold a further electron at the defect.", "In HSE06 the charge -1 is stable over less than 0.15 eV, which is within the method's error."], "host_values": {"lattice_constants_Å": {"HSE06": [3.284, 4.583], "r²SCAN+rVV10": [3.288, 4.587], "rev-vdW-DF2": [3.309, 4.541]}, "bonds_in_HSE06_Å": {"P–P": [2.2, 2.23]}, "band_gap_eV": {"HSE06": 1.6, "screened hybrid": 2.15, "r²SCAN+rVV10": 1.03, "rev-vdW-DF2": 0.78, "r²SCAN+rVV10 with spin–orbit coupling": 1.03, "G₀W₀ from r²SCAN, on HSE06's structure": 2.18}, "valence_band_from_the_vacuum_eV": {"HSE06": -5.46, "screened hybrid": -5.76, "r²SCAN+rVV10": -5.2, "rev-vdW-DF2": -5.16, "r²SCAN+rVV10 with spin–orbit coupling": -5.2}, "static_screening_length_in_r²SCAN+rVV10_Å": 32.4}, "formation_energy_when_neutral_eV": {"from solid Te (P3_121) and black P": {"HSE06": 1.43, "r²SCAN+rVV10": 1.35, "rev-vdW-DF2": 1.22}, "with P from the monolayer itself": {"HSE06": 1.44, "r²SCAN+rVV10": 1.44, "rev-vdW-DF2": 1.32}}, "charge_with_the_Fermi_level_at_mid_gap": {"HSE06": "0", "screened hybrid": "0", "r²SCAN+rVV10": "0", "rev-vdW-DF2": "0"}, "charges_stable_within_the_gap": {"HSE06": [1, 0, -1], "screened hybrid": [1, 0, -1]}, "charge_transition_levels": [{"transition": "(+1/0)", "from_the_vacuum_eV": {"HSE06": -4.97, "screened hybrid": -5.06, "r²SCAN+rVV10": -5.04, "rev-vdW-DF2": -5.07, "r²SCAN+rVV10 with spin–orbit coupling": -5.05}, "above_the_valence_band_eV": {"HSE06": 0.49, "screened hybrid": 0.7, "r²SCAN+rVV10": 0.16, "rev-vdW-DF2": 0.08, "r²SCAN+rVV10 with spin–orbit coupling": 0.15}, "below_the_conduction_band_eV": {"HSE06": 1.1, "screened hybrid": 1.45, "r²SCAN+rVV10": 0.88, "rev-vdW-DF2": 0.7, "r²SCAN+rVV10 with spin–orbit coupling": 0.89}}, {"transition": "(0/-1)", "caution": "Some of these results are doubtful; see the notes after them.", "from_the_vacuum_eV": {"HSE06": -3.87, "screened hybrid": -3.93, "r²SCAN+rVV10": -4.04, "rev-vdW-DF2": -4.24, "r²SCAN+rVV10 with spin–orbit coupling": -4.05}, "above_the_valence_band_eV": {"HSE06": 1.59, "screened hybrid": 1.83, "r²SCAN+rVV10": 1.15, "rev-vdW-DF2": 0.91, "r²SCAN+rVV10 with spin–orbit coupling": 1.15}, "below_the_conduction_band_eV": {"HSE06": 0.0, "screened hybrid": 0.32, "r²SCAN+rVV10": -0.12, "rev-vdW-DF2": -0.13, "r²SCAN+rVV10 with spin–orbit coupling": -0.12}, "notes_on_the_results": {"caution": ["The defect overlaps its images, so this value depends on the cell's size. In r²SCAN+rVV10 it moves by +0.12 eV from Γ to the zone's boundary."]}}], "agreement_of_the_methods": "HSE06, r²SCAN+rVV10 and rev-vdW-DF2 agree on the sign of the formation energy from the elements, and span 0.21 eV, or 15% of the largest. HSE06, screened hybrid, r²SCAN+rVV10 and rev-vdW-DF2 agree on its charge at mid-gap. From the vacuum, the 4 functionals' (+1/0) levels span 0.10 eV, or 6% of HSE06's gap. From the vacuum, the 4 functionals' (0/-1) levels span 0.37 eV, or 23% of HSE06's gap.", "states": [{"charge": 1, "method": "HSE06", "net_spin_μB": 0, "structure": "One Te lies 0.34 Å outwards and 0.07 Å sideways from a site of P, with 3 P at 2.50 (×2) and 2.58 Å.", "Bader_charges_e": ["Te +0.39"], "one_electron_levels_in_the_gap_eV": {"HSE06": ["1.21: empty, 84% on P, 16% on Te", "1.31: empty, 81% on P, 19% on Te", "1.53: empty, 92% on P, 8% on Te"], "r²SCAN+rVV10 with spin–orbit coupling": ["0.66 (×2): empty", "0.88 (×2): empty"]}, "charge_correction_eV": 0.62, "nearest_atoms": ["Te 0.00 0.00 1.47", "P 0.00 -0.82 -0.97", "P -1.84 1.68 1.25", "P 1.84 1.68 1.25", "P -3.36 0.08 1.13", "P 3.36 0.08 1.13", "P 1.64 2.35 -0.87", "P -1.64 2.35 -0.87"]}, {"charge": 0, "method": "HSE06", "net_spin_μB": 1, "structure": "One Te lies 0.63 Å outwards from a site of P, with 2 P at 2.49 Å. From it, that site's other neighbours are 1 P at 3.14 Å. The sheet bends by 0.2 Å across the cell.", "largest_moments_μB": ["P 0.43", "Te 0.18"], "Bader_charges_e": ["Te +0.22"], "one_electron_levels_in_the_gap_eV": {"HSE06": ["0.43: up, filled, 81% on P, 19% on Te", "1.38: down, empty, 91% on P, 9% on Te"], "r²SCAN+rVV10 with spin–orbit coupling": ["0.36: filled", "0.85: empty"]}, "nearest_atoms": ["Te 0.00 0.00 1.76", "P 0.00 -0.93 -1.24", "P 1.85 1.62 1.36", "P -1.85 1.62 1.37", "P -1.63 2.25 -0.77", "P 1.63 2.25 -0.77", "P 3.33 0.00 1.16", "P -3.34 0.00 1.16"], "next_states_found": [{"higher_by_eV": {"HSE06": 0.16}, "net_spin_μB": 1, "structure": "One Te lies 0.46 Å outwards and 0.31 Å sideways from a site of P, with 3 P at 2.50 (×2) and 2.89 Å. The sheet bends by 0.2 Å across the cell."}]}, {"charge": -1, "method": "HSE06", "net_spin_μB": 0, "structure": "One Te lies 0.82 Å outwards from a site of P, with 2 P at 2.48 Å. From it, that site's other neighbours are 1 P at 3.42 Å. The sheet bends by 0.2 Å across the cell.", "Bader_charges_e": ["Te +0.17"], "one_electron_levels_in_the_gap_eV": {"HSE06": ["1.04: filled, 91% on P, 9% on Te"], "r²SCAN+rVV10 with spin–orbit coupling": ["0.72 (×2): filled"]}, "charge_correction_eV": 0.61, "nearest_atoms": ["Te 0.00 0.00 1.95", "P 1.85 1.56 1.40", "P -1.85 1.56 1.39", "P 0.00 -0.95 -1.33", "P 1.61 2.15 -0.75", "P -1.61 2.15 -0.75", "P -3.32 -0.08 1.16", "P 3.32 -0.08 1.17"], "next_states_found": [{"higher_by_eV": {"HSE06": 0.36}, "net_spin_μB": 2, "structure": "One Te lies 0.64 Å outwards and 0.28 Å sideways from a site of P, with 3 P at 2.48, 2.76 and 2.91 Å. The sheet bends by 0.2 Å across the cell."}]}], "lowest_neutral_shapes_of_the_search": [{"method": "r²SCAN+rVV10, roughly, in the small cell", "above_the_lowest_eV": 0.0, "net_spin_μB": 1, "structure": "One Te lies 0.65 Å outwards from a site of P, with 2 P at 2.49 Å. From it, that site's other neighbours are 1 P at 3.22 Å."}, {"method": "r²SCAN+rVV10, roughly, in the small cell", "above_the_lowest_eV": 0.13, "net_spin_μB": 1, "structure": "One Te lies 0.46 Å outwards and 0.31 Å sideways from a site of P, with 3 P at 2.51, 2.54 and 2.82 Å."}, {"method": "r²SCAN+rVV10, roughly, in the small cell", "above_the_lowest_eV": 0.46, "net_spin_μB": 1, "structure": "One P lies 0.77 Å inwards and 0.90 Å sideways from a site of P, with 3 P at 2.22, 2.33 and 2.37 Å and 1 Te at 2.62 Å. One Te lies 1.45 Å outwards and 0.51 Å sideways from a site of P, with 2 P at 2.47 and 2.62 Å. From it, that site's other neighbours are 1 P at 4.07 Å. Those two sites are 2.21 Å apart, in one plane of atoms. The sheet bends by 0.3 Å across the cell."}, {"method": "r²SCAN+rVV10, roughly, in the small cell", "above_the_lowest_eV": 0.52, "net_spin_μB": 1, "structure": "One P lies 0.74 Å inwards and 0.78 Å sideways from a site of P, with 2 P at 2.18 and 2.21 Å and 1 Te at 2.47 Å. One Te lies 1.38 Å outwards and 1.14 Å sideways from a site of P, with 2 P at 2.48 Å. From it, that site's other neighbours are 1 P at 4.57 Å. Those two sites are 2.20 Å apart, in one plane of atoms. The sheet bends by 0.3 Å across the cell."}], "run_times": ["r²SCAN+rVV10 single point in our DFT code (48 atoms): 12 s on 4 vCPUs (AMD EPYC).", "r²SCAN+rVV10 rough relaxations of the search, up to eight in turn, in our DFT code, 21 runs (48 atoms): 35 to 1,618 s each on 4 vCPUs (AMD EPYC, Intel Xeon).", "relaxations with a learned potential, and not DFT (48 atoms): 8 s on one shared H100.", "relaxations with the learned potential PET-MAD, and not DFT (48 atoms): 96 s on 16 vCPUs (AMD EPYC).", "r²SCAN+rVV10 single point in our DFT code, 5 runs (144 atoms): 32 to 122 s each on 16 vCPUs (AMD EPYC).", "r²SCAN+rVV10 relaxation in our DFT code, 15 runs (144 atoms): 79 to 550 s each on 16 vCPUs (AMD EPYC, Intel Xeon).", "HSE06 single point in our DFT code (144 atoms): 13 s on one H200.", "HSE06 relaxation in our DFT code, 10 runs (144 atoms): 12 to 30 s each on one H200.", "HSE06 search for a lower electronic state in our DFT code, 3 runs (144 atoms): 25 to 34 s each on one H200.", "r²SCAN+rVV10 search for a lower electronic state in our DFT code, 3 runs (144 atoms): 156 to 354 s each on 16 vCPUs (AMD EPYC, Intel Xeon).", "screened hybrid single point in our DFT code (144 atoms): 35 s on one H200.", "screened hybrid single point with a search for a lower electronic state in our DFT code, 2 runs (144 atoms): 36 to 82 s each on one H200.", "rev-vdW-DF2 single point in our DFT code (144 atoms): 20 s on 16 vCPUs (AMD EPYC).", "rev-vdW-DF2 relaxation with a search for a lower electronic state in our DFT code, 3 runs (144 atoms): 113 to 239 s each on 16 vCPUs (AMD EPYC).", "r²SCAN+rVV10 spin–orbit single point in our DFT code (144 atoms): 10 s on one H100.", "r²SCAN+rVV10 spin–orbit single point with a search for a lower electronic state in our DFT code, 3 runs (144 atoms): 14 to 23 s each on one H200.", "screened hybrid single point with a search for a lower electronic state in our DFT code (144 atoms): 42 s on one H100."]}